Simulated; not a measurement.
{"step": "a step that breaks O187–H210 and forms H209–H210, which the search gave in place of Si–H + H on an anion → bare Si + H₂, in a cell of charge +1", "site": "a dangling bond on Si, backed by one Ge, one O and one Si", "place": "0.7 Å into the Si₀.₅Ge₀.₅ from interface 2, strained Si₀.₅Ge₀.₅(001) under SiO₂", "stack": "SiO₂ on strained Si₀.₅Ge₀.₅(001)", "model": "The clean cell has 208 atoms and is 10.9 × 10.9 Å in the plane. It repeats 18 Å of Si₀.₅Ge₀.₅ and 12 Å of amorphous SiO₂, with no vacuum. In the plane the Si₀.₅Ge₀.₅ has r²SCAN's lattice constant of Si (a = 5.444 Å). The alloy is ordered, but its atoms that bond to the film's anions are all Si, and so are those that bear H. Its band edges are those of a 16-atom cell, which in r²SCAN lay within 0.06 eV (about 10% of the gap) of the mean of six random 64-atom ones. The film is one small, fully bonded network of about 2.2 g/cm³, which stands in for the glass. The channel's atoms with one, two and three bonds to O number 2, 5 and 2 at interface 1, and 2, 5 and 0 at interface 2. The cell has the bonds of a model of SiO₂ on Si(001). That is one of 48 networks that were annealed by switching bonds under a model of springs, with six H atoms on chosen sorts of site. The learned potential PET-MAD relaxed the lowest, and r²SCAN chose among eight for a low energy, a clean gap, a small field in the channel and a usual density. The cell was aged until 47 anneals and pushes with PET-MAD proposed nothing that r²SCAN put 0.01 eV lower. r²SCAN then relaxed its atoms and its period. A real interface has many local structures, and this is only one. The disorder of so small a cell leaves a built-in field of about 0.5 V/nm in the film, in HSE06, which shifts its levels with depth.", "method": "Plane-wave PAW DFT in our DFT code, with waves that fade out about a cutoff of 510 eV and end at 561, the one k-point (¼, ¼, ¼) and 0.01 eV of Gaussian smearing. A model of springs sketched routes for this step, with its possible partners and the sides from which they meet. A learned potential followed those, and proposed 4 routes. The meta-GGA r²SCAN took a single point at each one's top, and relaxed the ends of the lowest 3, with all atoms free in a fixed lattice. It ran a climbing-image nudged elastic band of five inner images on 1 of them. The screened hybrid HSE06 then relaxed that route's ends and band again. The values in the double range-separated hybrid HISS are single points on HSE06's structures. A charge's periodic images are removed by this study's own solution of Komsa and Pasquarello's model for layered dielectrics. A band edge is the bulk's in the same functional, lined up by the potential in its layer. Every functional's start, top and end were solved with a search for lower electronic states. This is one step at one site of one model, and another mechanism can be lower. The energies have no vibrations, tunnelling or temperature.", "known_errors": "Against 10 measured activation energies of H₂'s reaction with dangling bonds and of the H's loss, with zero-point terms, HSE06 was 0.35 eV off on average (16% of their size). That missed our marks, but beat predicting no change between like cases. The others' mean misses were: HISS 0.36 eV (17%), r²SCAN 0.39 eV (18%). At the Si and Ge of a channel, its barriers counted from H₂ in the gas were on average 0.33 eV too low (21%), and its energies to free an H atom 0.48 eV too high (18%). Some of the measured barriers count from H₂ dissolved in the oxide, which could move that first error by 0.1 eV (6%) either way. Those are all in Si, SiGe, SiC or SiO₂, and no other material's, passivant's or step's energy was checked. This stack's HSE06 barrier for electrons from Si₀.₅Ge₀.₅ into amorphous SiO₂, as a mean over its interfaces, is 0.70 eV (23%) under one laboratory's measurement. In 162 cases drawn at random, a wider search from another seed found a top over 0.1 eV lower in r²SCAN for 11, by up to 1.05 eV (65% of its barrier). In 124 cases, VASP's r²SCAN barrier on the same structures differed by 0.01 eV on average (0.9%). A site alone was relaxed once from the clean stack's structure, with no search for lower forms. ", "notes": ["The path was begun for the named step, so a more direct one between these ends can be much lower.", "In HSE06 the step between the relaxed ends differs from its name, as Si1–H209 is bonded at both ends.", "In HSE06 the end's H₂ is stretched, so it is bound to the site and not free.", "The two paths differ in whether Si1–H209 changes, so some of the functionals' spread may come from that."], "conventions": "The reaction energy is the end's less the start's. Each is this route's own local minimum, with the reactants or the products side by side, and their lowest form can lie well under it. Atoms keep their numbers in the clean stack, but for added ones and the site's own H, which follow those, and z runs across the layers. Each near atom is given in one periodic image, so a bond may cross the cell's edge. An IAO charge is an atom's charge in our DFT code's intrinsic atomic orbitals. This thin cell's gap is wider than the bulk's, so it can hold a carrier on atoms that it would leave in a thick layer.", "bonds_in_HSE06": {"broken": ["O187–H210"], "formed": ["H209–H210"]}, "barrier_eV": {"HSE06": 0.21, "HISS": 0.27, "r²SCAN": 0.15}, "reverse_barrier_eV": {"HSE06": 0.06, "HISS": 0.08, "r²SCAN": 0.09}, "reaction_energy_eV": {"HSE06": 0.15, "HISS": 0.19, "r²SCAN": 0.06}, "eV over the neutral dangling bond alone, H₂ in the gas and a hole at the valence edge of Si₀.₅Ge₀.₅": {"start": {"HSE06": 0.28, "HISS": 0.1, "r²SCAN": 0.58}, "top": {"HSE06": 0.49, "HISS": 0.37, "r²SCAN": 0.73}, "end": {"HSE06": 0.43, "HISS": 0.29, "r²SCAN": 0.64}}, "agreement_of_the_functionals": {"spread_of_the_barrier": "0.12 eV, or 57% of HSE06's barrier", "all_give_the_reaction_energy_one_sign": true}, "paths": {"HSE06": {"distance_along_it_angstrom": [0.0, 0.26, 0.57, 0.87, 1.07, 1.24, 1.45], "uncorrected_energy_eV": [0.0, 0.01, 0.08, 0.23, 0.2, 0.18, 0.18], "lengths_angstrom": {"Si1–H209": [1.5, 1.51, 1.53, 1.64, 1.72, 1.79, 1.84], "O187–H210": [1.02, 1.02, 1.07, 1.38, 1.58, 1.71, 1.78], "H209–H210": [1.21, 1.19, 1.1, 0.87, 0.81, 0.79, 0.78]}}, "r²SCAN": {"distance_along_it_angstrom": [0.0, 0.42, 0.79, 1.13, 1.55, 2.0, 2.27], "uncorrected_energy_eV": [0.0, 0.03, 0.16, 0.12, 0.11, 0.11, 0.1], "lengths_angstrom": {"Si1–H209": [1.51, 1.52, 1.65, 1.78, 1.95, 2.21, 2.37], "O187–H210": [1.03, 1.06, 1.39, 1.7, 1.85, 1.97, 2.03], "H209–H210": [1.17, 1.12, 0.87, 0.8, 0.77, 0.75, 0.75]}}}, "hydrogen's_vibrations_in_r²SCAN": {"moving_atoms_with_all_others_held": ["H209", "H210"], "harmonic_modes_per_cm": {"start": [606, 685, 1074, 1281, 2059, 2467], "top": ["194i", 528, 736, 1111, 1598, 2580], "end": [310, 342, 443, 569, 682, 4317]}, "zero_point_energy_to_add_eV": {"barrier": {"H": -0.1, "D": -0.071}, "reverse_barrier": {"H": -0.007, "D": -0.005}, "reaction_energy": {"H": -0.094, "D": -0.066}}}, "rates": {"about": "Estimates as (kT/h) exp(−barrier/kT), with any zero-point term above, and with no entropy or tunnelling. They are for atoms that already lie as at that end, so the supply of a reactant isn't in them. A barrier under 0.15 eV has none, nor has a path with no top between its ends, or an end that is held or that lies over a dip. The isotope ratio is from the harmonic partition functions of the modes above. An error of 0.1 eV is a factor of 18 at 125 °C, and of 6 at 400 °C.", "forward at 125 °C": {"log10_per_second": {"HISS": 10.8}, "rate_over_that_with_D_for_every_moving_H": 2.4}, "forward at 400 °C": {"log10_per_second": {"HISS": 11.9}, "rate_over_that_with_D_for_every_moving_H": 1.8}}, "electrons_in_HSE06": {"gap of Si₀.₅Ge₀.₅, eV": 0.74, "start": {"iao_charges": {"H209": -0.17, "H210": 0.37, "Si1": 0.74, "O187": -0.76}}, "top": {"iao_charges": {"H209": -0.06, "H210": 0.23, "Si1": 0.81, "O187": -0.86}}, "end": {"iao_charges": {"H209": 0.05, "H210": 0.11, "Si1": 0.85, "O187": -0.92}, "localised orbitals over the valence edge of Si₀.₅Ge₀.₅": [{"eV": 0.98, "spin": "both", "filling": 0.0, "largest_shares": {"Si1": 0.15, "Si19": 0.04, "Si10": 0.04, "Si28": 0.03}}]}}, "ends_in_HSE06": {"start": [{"atom": "H209", "bonds_angstrom": {"Si1": 1.503}}, {"atom": "H210", "bonds_angstrom": {"O187": 1.016}}, {"atom": "Si1", "bonds_angstrom": {"H209": 1.503, "O154": 1.619, "Si10": 2.329, "Ge9": 2.35}, "bond_angles_degrees": [97.0, 100.3, 109.7, 111.0, 117.2, 121.1]}, {"atom": "O187", "bonds_angstrom": {"H210": 1.016, "Si133": 1.721, "Si2": 1.807}, "bond_angles_degrees": [109.6, 113.5, 135.4]}], "end": [{"atom": "H209", "bonds_angstrom": {"H210": 0.785, "Si1": 1.835}, "bond_angles_degrees": [87.7]}, {"atom": "H210", "bonds_angstrom": {"H209": 0.785}}, {"atom": "Si1", "bonds_angstrom": {"O154": 1.598, "H209": 1.835, "Si10": 2.319, "Ge9": 2.347}, "bond_angles_degrees": [80.4, 89.5, 113.4, 116.0, 125.2, 125.6]}, {"atom": "O187", "bonds_angstrom": {"Si133": 1.64, "Si2": 1.672}, "bond_angles_degrees": [133.7]}]}, "near_atoms_in_HSE06_angstrom": {"start": {"H210": [0.44, 0.08, -0.09], "H209": [-0.73, -0.23, -0.04], "O187": [1.29, 0.53, -0.4], "Si1": [-1.26, -1.29, 0.89], "Si133": [1.57, 0.18, -2.06], "O178": [0.1, -0.02, -2.66], "Si2": [1.93, 1.75, 0.78], "O154": [-2.01, -2.26, -0.17], "Si10": [0.3, -2.52, 2.1], "O202": [2.36, -1.19, -2.19], "Ge9": [-2.47, 0.15, 2.29], "O207": [-1.4, 2.08, -2.3], "O156": [-3.04, 1.85, -0.3], "Si12": [0.27, 2.94, 1.96], "Si142": [-1.02, 0.93, -3.36], "O181": [2.32, 1.5, -2.53], "O175": [2.71, 2.72, -0.28], "Ge13": [3.21, 0.29, 2.12], "Si139": [-2.46, 2.88, -1.38], "Si129": [-2.91, -2.76, -1.42], "Si120": [3.13, -2.44, -1.45], "Si6": [-3.98, 1.31, 0.92], "Si128": [3.01, 2.84, -1.87], "O155": [4.2, -1.73, -0.48], "Si19": [-1.04, -3.83, 3.52]}, "top, those over 0.1 Å from the start": {"H210": [0.0, 0.0, 0.0], "H209": [-0.87, 0.01, 0.1], "Si133": [1.5, 0.17, -1.97], "O178": [0.03, -0.03, -2.59], "Si2": [1.87, 1.67, 0.72], "O154": [-1.89, -2.13, -0.26]}, "end, those over 0.1 Å from the start": {"H210": [-0.37, -0.06, -0.06], "H209": [-1.13, 0.13, 0.0], "Si1": [-1.35, -1.37, 1.04], "Si133": [1.49, 0.18, -1.95], "O178": [0.02, -0.03, -2.58], "Si2": [1.86, 1.65, 0.69], "O154": [-1.94, -2.15, -0.23], "O207": [-1.46, 2.13, -2.37], "O181": [2.21, 1.51, -2.53]}}, "run_times": ["r²SCAN relaxation in our DFT code (208 atoms): 57 s on 16 vCPUs (AMD EPYC).", "r²SCAN single point with a search for lower states in our DFT code, 5 runs (207 to 209 atoms): 113 to 366 s each on 16 vCPUs (AMD EPYC, Intel Xeon).", "sketches of the reaction's routes from a model of springs: 6 s on 2 vCPUs (AMD EPYC).", "searches for saddles and their ends with a learned potential, and not DFT (209 atoms): 35 s on one shared H100.", "r²SCAN single point in our DFT code, 4 runs (209 atoms): 51 to 93 s each on 16 vCPUs (AMD EPYC 9755, Intel Xeon 6975P-C).", "r²SCAN relaxation of a reaction's end in our DFT code, 7 runs (207 to 209 atoms): 128 to 270 s each on 16 vCPUs (AMD EPYC, AMD EPYC 9755, Intel Xeon).", "r²SCAN elastic band in our DFT code (209 atoms): 834 s on 16 vCPUs (Intel Xeon).", "HSE06 relaxation in our DFT code (208 atoms): 292 s on 16 vCPUs (AMD EPYC).", "HSE06 single point with a search for lower states in our DFT code, 2 runs (207 to 208 atoms): 31 to 32 s each on one H200.", "HSE06 relaxation of a reaction's end in our DFT code, 2 runs (209 atoms): 360 to 815 s each on 16 vCPUs (Intel Xeon).", "HSE06 elastic band in our DFT code (209 atoms): 3,105 s on 32 vCPUs (Intel Xeon).", "HSE06 single point with a search for lower states in our DFT code, 3 runs (209 atoms): 34 s each on one H100.", "HSE06 relaxation of a reaction's end in our DFT code (207 atoms): 24 s on one H200.", "HISS single point with a search for lower states in our DFT code, 4 runs (208 to 209 atoms): 47 to 64 s each on one H100.", "HISS single point with a search for lower states in our DFT code (207 atoms): 46 s on one H200.", "r²SCAN displacements of hydrogen in our DFT code, 3 runs (209 atoms): 331 to 459 s each on 16 vCPUs (Intel Xeon)."]}